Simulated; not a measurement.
{"formula": "Li6OsN4", "space_group": "P4_2/nmc", "property": "altermagnetism and spin splitting", "method": {"name": "r²SCAN", "program": "dft", "known_error": "Its classing of a given order agreed with a second analysis for all 137 antiferromagnets in our tests, so it is as sure as the calculated order and structure."}, "notes": ["The values leave out spin–orbit coupling.", "The remaining notes are on the crystal's structure and ground state.", "With spin–orbit coupling a gap in r²SCAN is usually too narrow, so it needn't be nearer the real one than the gap without.", "The magnetic orders were compared without spin–orbit coupling, which is strong on Os, and can change which is lowest.", "r²SCAN can choose the wrong magnetic order, or give one to a crystal that really has none."], "caution": "The crystal's structure or ground state is in some doubt; see the notes after the results.", "values": {"is_altermagnet": false, "largest_spin_moment_within_a_sphere_μB": 0.63}, "structure": {"origin_choice": 2, "cell": {"a": 6.647, "c": 4.854}, "sites": [["Li", "4d", 0.25, 0.25, 0.155], ["Li", "8f", 0.5358, 0.4642, 0.25], ["Os", "2a", 0.75, 0.25, 0.75], ["N", "8g", 0.25, -0.0038, 0.4414]], "relaxed_in": "r²SCAN", "starting_structure": "a calculated one from the Materials Project"}, "ground_state": {"method": "r²SCAN", "program": "dft", "energy_above_hull_meV_per_atom": 0, "magnetic_order": "antiferromagnetic"}, "notes_on_the_results": {"notes": ["In the calculated order, spins are opposed in all of the Os–Os pairs at 4.85 Å and in half at 5.29 Å. The real crystal's pattern can be another.", "It isn't an altermagnet, since a translation takes one spin's atoms to the other's, which makes the two spins' bands the same at every k-point. None of the orders that were searched is one.", "The remaining notes are on the crystal's structure and ground state.", "Without a U, the gap in r²SCAN of a compound with moments on an open d shell can be several times too narrow."]}}